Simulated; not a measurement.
{"formula": "MnSe2O5", "space_group": "C2/c", "property": "magnetic ground state among collinear orders", "method": {"name": "r²SCAN+U (U = 1.7 eV on Mn)", "program": "dft", "known_error": "On oxides and halides with a U in our tests, it told rightly whether a magnet has a net moment or is an antiferromagnet in 158 of 184, missed measured ordered moments by 0.3 μB on average, and gave an order to 10 of 11 that really have none. Its competing phases and elements may have used one too. Put on one zero, their energies agreed within 0.13 meV per atom in nine of ten, but about one magnetic run in fifty ended in another state."}, "notes": ["The moments are spins alone, and a site's is that within a sphere whose radius is about 0.4 of its atom's shortest bond.", "In our tests on oxides of divalent Mn or Ni, the gap in r²SCAN with a U was mostly too narrow, by up to 1.8 eV."], "caution": "Some of these results are doubtful; see the notes after them.", "structure": {"cell": {"a": 8.039, "b": 10.951, "c": 5.881, "beta": 118.28}, "sites": [["Mn", "4e", 0, 0.0815, 0.25], ["Se", "8f", 0.1492, 0.3577, 0.1217], ["O", "4e", 0, 0.4203, 0.25], ["O", "8f", 0.154, 0.0663, 0.6712], ["O", "8f", 0.1901, 0.2146, 0.2282]], "relaxed_in": "r²SCAN+U (U = 1.7 eV on Mn)", "starting_structure": "a calculated one from the Materials Project"}, "values": {"magnetic_order": "antiferromagnetic", "kind_of_order_is_decided_in_this_method": true, "net_moment_μB_per_formula_unit": 0.0, "site_moments_μB": {"Mn": [4.26, -4.26]}, "list_of_orders": [{"order": "the ground state's order (spins opposed in none of the Mn–Mn pairs at 3.44 Å and all at 5.22 Å)", "energy_meV_per_magnetic_atom": -2.5}, {"order": "spins opposed in half of the Mn–Mn pairs at 3.44 Å and half at 5.22 Å", "energy_meV_per_magnetic_atom": -2.4}, {"order": "spins opposed in all of the Mn–Mn pairs at 3.44 Å and none at 5.22 Å", "energy_meV_per_magnetic_atom": -2.3}, {"order": "spins opposed in none of the Mn–Mn pairs at 3.44 Å and half at 5.22 Å", "energy_meV_per_magnetic_atom": -1.5}, {"order": "parallel spins", "energy_meV_per_magnetic_atom": 0}]}, "ground_state": {"method": "r²SCAN+U", "program": "dft", "energy_above_hull_meV_per_atom": 0}, "notes_on_the_results": {"notes": ["By their coarse meshes of k-points, the list's energies can be several meV off.", "Spins are parallel out to 3.44 Å, and opposed in all of the Mn–Mn pairs at 5.22 Å and in none at 5.88 Å. The spins form alternating (100) layers, 3.5 Å apart.", "This is the lowest state found from ten collinear starts. The list's distances and energies, per Mn, are from rougher runs with fewer k-points, on the structure relaxed from parallel spins. With the full k-points, and relaxed only where that promised a gain, this state lies 2.5 meV per Mn below parallel spins. Relaxing this order promised next to no gain, so its structure is the one to which the parallel start relaxed. The list leaves out further states, from −1.4 up."]}}